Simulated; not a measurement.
{"formula": "NaLiFeI5", "space_group": "C2/c", "property": "Mössbauer parameters", "of": {"nucleus": "57Fe"}, "method": {"name": "r²SCAN+rVV10", "program": "dft", "known_error": ""}, "notes": ["The parameters are for atoms at rest. Velocities are for the γ ray of 14.41 keV. They are calculated without the U, on the structure and in the magnetic order that r²SCAN+U+rVV10 gave. The splitting has the sign of eQVzz, for the excited level's tabulated quadrupole moment Q of +160 mb (Stone, IAEA, INDC(NDS)-0833, 2021).", "The isomer shift is against α-iron, at room temperature, from the density at the nucleus by a straight line that is fitted to the measured shifts of 37 sites. A negative field opposes the moment. The field isn't given as a value for a crystal with a gap, or with O, S, F, Cl or Br, since in high-spin iron(III) salts the functional gives only about 55% of the measured one, and in high-spin iron(II) salts the orbital and dipolar parts, which are left out, can cancel most of it.", "Spin–orbit coupling is left out, which can move the gradients at and beside I. In our tests it moved some heavy elements' by next to nothing, and Bi's in Bi₂Se₃ by over half.", "The gradients are those of the magnetic state, whose order, uneven filling of the orbitals or slight distortion can give a site a gradient or an asymmetry that the structure's symmetry forbids.", "The remaining notes are on the crystal's structure and ground state.", "In our tests on five chlorides and bromides, the gap in r²SCAN with a U was up to 1.5 eV too narrow.", "r²SCAN+U+rVV10 can choose the wrong magnetic order, or give one to a crystal that really has none."], "structure": {"cell": {"a": 10.221, "b": 12.325, "c": 10.092, "beta": 112.29}, "sites": [["Na", "4e", 0, 0.3336, 0.25], ["Li", "4a", 0, 0, 0], ["Fe", "4e", 0, 0.6644, 0.25], ["I", "4e", 0, 0.0848, 0.25], ["I", "8f", 0.1351, 0.2192, 0.6352], ["I", "8f", 0.1736, 0.4561, 0.9463]], "relaxed_in": "r²SCAN+U+rVV10 (U = 2.5 eV on Fe)", "starting_structure": "a calculated one from the Alexandria database"}, "values": {"sites": {"Fe": {"isomer_shift_mm_per_s": 0.33, "quadrupole_splitting_mm_per_s": -0.08, "Vzz_1e21_V_per_m2": -0.51, "asymmetry": 0.04, "Vzz_axis": "at 37° to its shortest bond (to I)", "contact_hyperfine_field_T": null, "spin_moment_in_atomic_sphere_μB": 3.7}}}, "ground_state": {"method": "r²SCAN+U+rVV10", "program": "dft", "energy_above_hull_meV_per_atom": 96, "magnetic_order": "antiferromagnetic"}, "notes_on_the_results": {"notes": ["At Fe the calculation gives a contact hyperfine field of −11.8 T.", "By Löwdin's projections, Fe's d orbitals hold 6.25 electrons, and dxy + dx²−y² − (dxz + dyz)/2 − dz² is −0.01, with z along the axis of Vzz. These counts move charge from anions to cations, so they compare only between sites with like neighbours, and to about 0.03 electron. A positive imbalance makes Vzz more positive, but uneven p orbitals, which aren't counted, often outweigh it."]}, "run_times": {"this_property": ["r²SCAN+rVV10 single point, 2 runs (32 atoms, spin-polarised): 18 s (8 k-points) and 42 s (45 k-points) on 16 vCPUs (Intel Xeon).", "r²SCAN+rVV10 single point with electric field gradients (32 atoms, 45 k-points, spin-polarised): 61 s on 16 vCPUs (AMD EPYC).", "r²SCAN+rVV10 single point (32 atoms, 45 k-points, spin-polarised): 2.3 min on 16 vCPUs (Intel Xeon).", "Together these used 69 vCPU-minutes."]}}